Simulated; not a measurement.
{"formula": "BaYAuTe2Se", "space_group": "Cmcm", "property": "electric field gradients and quadrupole couplings", "method": {"name": "r²SCAN+rVV10", "program": "dft", "known_error": "These runs use's own PAW data, which differ from the ground state's."}, "notes": ["The gradients are for atoms at rest. Vzz is the tensor's principal value of largest size. A coupling is the size of eQVzz/h, for the isotope's tabulated quadrupole moment Q (Stone, IAEA, INDC(NDS)-0833, 2021).", "Spin–orbit coupling is left out, which can move the gradients at and beside Au and Te. In our tests it moved some heavy elements' by next to nothing, and Bi's in Bi₂Se₃ by over half.", "The remaining notes are on the crystal's structure and ground state.", "Without spin–orbit coupling, a narrow gap in r²SCAN+rVV10 of a compound of Sb, Te, Hg or Tl can be too wide as well as too narrow.", "With spin–orbit coupling a gap in r²SCAN+rVV10 is usually too narrow, so it needn't be nearer the real one than the gap without."], "caution": "Some of these results are doubtful; see the notes after them.", "values": {"sites": {"Ba": {"Vzz_1e21_V_per_m2": 0.53, "asymmetry": 0.31, "isotope": "137Ba", "quadrupole_coupling_size_MHz": 3.05, "highest_NQR_line_MHz": 1.55}, "Y": {"Vzz_1e21_V_per_m2": -1.89, "asymmetry": 0.87}, "Au": {"Vzz_1e21_V_per_m2": -5.19, "asymmetry": 0.48, "Vzz_axis": "along c", "isotope": "197Au", "quadrupole_coupling_size_MHz": 68.6, "highest_NQR_line_MHz": 35.6}, "Te": {"Vzz_1e21_V_per_m2": 23.7, "asymmetry": 0.09}, "Se": {"Vzz_1e21_V_per_m2": -12.4, "asymmetry": 0.98}}}, "structure": {"cell": {"a": 4.404, "b": 14.758, "c": 10.931}, "sites": [["Ba", "4c", 0, 0.2613, 0.25], ["Y", "4a", 0, 0, 0], ["Au", "4c", 0, 0.5304, 0.25], ["Te", "8f", 0, 0.3569, 0.5513], ["Se", "4c", 0, 0.9268, 0.25]], "relaxed_in": "r²SCAN+rVV10", "starting_structure": "a calculated one from the Open Quantum Materials Database"}, "ground_state": {"method": "r²SCAN+rVV10", "program": "dft", "energy_above_hull_meV_per_atom": 39, "magnetic_order": "none"}, "notes_on_the_results": {"notes": ["By Löwdin's projections in the DFT code, Au's d orbitals hold 9.76 electrons, and dxy + dx²−y² − (dxz + dyz)/2 − dz² is +0.02, with z along the axis of Vzz. These counts move charge from anions to cations, so they compare only between sites with like neighbours, and to about 0.03 electron. A positive imbalance makes Vzz more positive, but uneven p orbitals, which aren't counted, often outweigh it.", "The gradient at Au is less sure than the known error says. Those of linear gold(I) were 11 to 38% too small, and those of square-planar gold(III) up to 1.9 mm/s off, most of all where the measured one is near zero.", "Where the asymmetry is near 1, Vzz's sign and axis say little."]}, "run_times": {"this_property": ["r²SCAN+rVV10 single point with electric field gradients (12 atoms, 120 k-points): 14 s on 4 vCPUs (Intel Xeon).", "r²SCAN+rVV10 single point (12 atoms, 120 k-points): 40 s on 4 vCPUs (AMD EPYC).", "Together these used 3.6 vCPU-minutes."]}}